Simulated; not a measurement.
{"material": "amorphous Hf₆₉Al₂₆Y₅ oxide", "family": "amorphous high-κ oxides", "design": {"base": "Hf", "second": "Y", "second_percent": 5, "third": "Al", "third_percent": 26, "fourth": null, "fourth_percent": 0, "nitrogen": 0}, "nominal_atomic_percent": {"Al": 9.14, "Hf": 24.25, "O": 64.85, "Y": 1.76}, "method": "One cell of this glass, which learned potentials quenched from the melt and DFT then relaxed. One cell's values scatter about the glass's. Springs kept the hot anions from pairing. So fast a quench leaves more disorder than a real glass has, and the composition may really crystallise or unmix. VASP then calculated the cells in r²SCAN+rVV10 at one k-point, without spin. A cell counts as relaxed if no force is over 0.15 eV/Å. A learned potential proposes how the ions follow a strain or a field, and directions in which it slides are pinned. That can leave one cell's modulus a fifth too high. The moduli are Voigt's averages, an upper bound. Neighbours are counted within 1.32 times the cation's usual distance to its three nearest anions, and their means are over the cations. The mean bond length averages each kind of bond's median. The formation energy is from the elements' crystals and molecules, whose runs had their own cutoff and k-meshes, with no correction. The electrons' responses are plain r²SCAN's. The spectrum is of independent electrons on a finer mesh, with the empty bands raised by HSE06's shift. Tauc's line is fitted where α is 30,000 to 200,000 per cm, and no gap is given where it ends well below the cells' lowest transitions. The index is at 633 nm, from ε∞ in a finite field, with that spectrum's dispersion.", "check_against_measurements": {"summary": "Against measurements on dense films and bulk glasses of oxides and oxynitrides, this method's mean error, and its root-mean-square error in a change, were: density 1% low and 5% (45 cases); Young's modulus 18% low and 21% (29 cases); index 1% high and 3% (34 cases); dielectric constant κ 3% low and 37% (76 cases); Tauc gap 13% low and 23% (31 cases, and 1 with no value). Over amorphous materials of all sorts, they were 1% high and 2% for 50 bond lengths, and 1% high and 13% for 53 coordination numbers. No formation energy or thermal conductivity was compared.", "properties": {"density": {"bar": "met", "least_change_taken_as_resolved": "12%"}, "Young's modulus": {"bar": "missed, with an error in a change of 21% (23% among films), against a bar of 11% and 64% for predicting no change", "least_change_taken_as_resolved": "26%"}, "refractive index": {"bar": "missed, with an error in a change of 4.1% among films, against a bar of 3.5% and 19% for predicting no change", "least_change_taken_as_resolved": "7%"}, "dielectric constant κ": {"bar": "missed, with an error in a change of 37% (45% among films), against a bar of 15% and 90% for predicting no change", "least_change_taken_as_resolved": "57%"}, "Tauc gap": {"bar": "missed, with an error in a change of 23%, against a bar of 9% and 39% for predicting no change", "least_change_taken_as_resolved": "26%"}, "mean bond length": {"bar": "missed, with an error in a change of 2.7% among films, against a bar of 2% and 22% for predicting no change", "least_change_taken_as_resolved": "4%"}, "mean coordination number": {"bar": "missed, with an error in a change of 13% (15% among films), against a bar of 10% and 69% for predicting no change", "least_change_taken_as_resolved": "17%"}}}, "atoms_in_the_cell": {"Al": 10, "Hf": 24, "O": 66, "Y": 2}, "density_g_per_cm3": 7.727, "youngs_modulus_gpa": 145.973, "mean_coordination": 5.806, "mean_bond_length_angstrom": 2.047, "formation_energy_ev_per_atom": -3.605, "static_dielectric_constant": 15.809, "refractive_index": 1.979, "tauc_gap_ev": 5.799, "bulk_modulus_gpa": 131.268, "shear_modulus_gpa": 55.517, "electronic_dielectric_constant": 3.815, "hse06_gap_between_levels_at_gamma_ev": 5.311, "failures": [], "structure_from_the_learned_potential": {"cubic_cell_side_angstrom": 10.78, "positions_angstrom": {"Al": [[0.217, 7.104, 1.653], [6.067, 7.236, 2.861], [7.652, 10.209, 4.352], [5.45, 2.811, 4.071], [3.072, 0.657, 3.917], [4.188, 7.261, 0.864], [4.381, 4.982, 5.722], [1.696, 8.736, 7.638], [6.28, 9.744, 0.735], [8.462, 5.096, 2.316]], "Hf": [[4.42, 1.885, 0.994], [9.059, 7.662, 3.849], [2.368, 4.239, 7.588], [6.155, 8.041, 5.714], [9.25, 5.614, 9.84], [6.443, 10.379, 7.902], [7.003, 2.822, 8.762], [8.625, 2.54, 4.574], [9.591, 0.177, 7.943], [1.741, 4.834, 10.559], [5.809, 4.81, 0.221], [4.574, 6.54, 8.294], [1.874, 9.58, 1.716], [9.642, 7.744, 7.138], [7.651, 5.097, 6.052], [2.788, 7.932, 4.327], [0.193, 0.242, 5.035], [7.605, 1.653, 1.574], [9.473, 9.116, 0.094], [0.49, 5.128, 4.428], [3.84, 1.448, 6.79], [3.765, 9.744, 9.448], [0.589, 1.96, 2.057], [1.389, 1.159, 9.649]], "O": [[9.367, 9.678, 4.412], [2.355, 8.641, 6.0], [8.779, 3.717, 9.428], [8.354, 9.314, 7.68], [8.969, 5.805, 7.668], [9.39, 8.057, 1.902], [7.96, 10.284, 0.831], [10.774, 5.796, 0.384], [3.15, 5.188, 9.176], [5.069, 5.974, 1.938], [5.785, 2.794, 2.361], [3.293, 5.922, 6.726], [8.389, 3.396, 2.669], [9.587, 1.641, 1.293], [8.862, 7.603, 9.777], [5.985, 4.646, 8.986], [2.309, 5.952, 4.175], [4.47, 4.268, 4.187], [10.331, 10.481, 9.71], [2.582, 6.252, 1.079], [2.162, 0.824, 5.5], [0.998, 4.145, 6.123], [7.098, 8.635, 3.723], [1.128, 0.147, 3.205], [5.721, 0.439, 1.47], [7.601, 1.002, 3.6], [6.613, 10.052, 5.798], [10.437, 7.021, 5.271], [0.61, 8.499, 0.541], [5.731, 1.628, 7.66], [3.2, 7.987, 8.572], [0.631, 4.662, 8.846], [7.966, 7.217, 5.733], [7.851, 0.897, 8.711], [7.905, 3.401, 7.05], [5.743, 8.159, 7.628], [3.064, 1.828, 2.496], [6.472, 2.658, 10.776], [10.03, 5.911, 2.878], [10.467, 1.973, 3.966], [0.004, 1.786, 8.33], [6.822, 3.54, 4.896], [1.349, 2.911, 0.214], [9.387, 1.251, 6.071], [3.985, 3.861, 0.556], [4.836, 7.43, 4.283], [1.106, 3.913, 2.874], [4.043, 3.504, 6.618], [4.545, 1.424, 4.761], [1.238, 0.419, 0.769], [3.399, 8.873, 0.541], [7.493, 6.194, 3.338], [5.704, 8.281, 1.486], [1.941, 10.225, 8.659], [0.05, 9.769, 6.735], [3.312, 9.711, 3.355], [5.813, 9.816, 9.795], [1.22, 8.01, 2.936], [0.489, 7.562, 8.116], [3.516, 0.848, 10.29], [4.362, 10.411, 7.578], [7.839, 5.335, 0.649], [5.785, 5.879, 6.356], [2.544, 2.27, 8.19], [5.074, 6.629, 10.255], [9.362, 4.4, 5.136]], "Y": [[10.042, 3.585, 7.48], [3.21, 4.612, 2.57]]}}, "structure_relaxed_by_dft": {"cubic_cell_side_angstrom": 10.754, "positions_angstrom": {"Al": [[0.209, 7.084, 1.655], [6.073, 7.207, 2.87], [7.628, 10.181, 4.319], [5.441, 2.795, 4.047], [3.055, 0.652, 3.907], [4.189, 7.255, 0.882], [4.366, 4.983, 5.705], [1.681, 8.719, 7.608], [6.257, 9.723, 0.727], [8.456, 5.086, 2.312]], "Hf": [[4.394, 1.895, 0.973], [9.081, 7.654, 3.866], [2.347, 4.249, 7.589], [6.145, 8.033, 5.703], [9.304, 5.507, 9.785], [6.416, 10.374, 7.882], [6.939, 2.842, 8.694], [8.595, 2.513, 4.55], [9.555, 0.193, 7.944], [1.758, 4.829, 10.57], [5.806, 4.811, 0.232], [4.585, 6.525, 8.279], [1.867, 9.547, 1.72], [9.564, 7.703, 7.268], [7.657, 5.11, 5.969], [2.778, 7.918, 4.32], [0.192, 0.228, 5.041], [7.587, 1.657, 1.535], [9.441, 9.047, 0.059], [0.491, 5.141, 4.447], [3.802, 1.456, 6.768], [3.742, 9.72, 9.418], [0.594, 1.953, 2.066], [1.377, 1.161, 9.644]], "O": [[9.353, 9.676, 4.38], [2.358, 8.677, 5.976], [8.74, 3.656, 9.386], [8.301, 9.312, 7.728], [8.949, 5.729, 7.627], [9.34, 8.016, 1.87], [7.943, 10.235, 0.797], [0.011, 5.77, 0.418], [3.116, 5.21, 9.169], [5.091, 5.944, 1.943], [5.76, 2.808, 2.333], [3.291, 5.918, 6.724], [8.375, 3.379, 2.636], [9.573, 1.614, 1.279], [8.963, 7.532, 9.591], [5.943, 4.671, 8.951], [2.33, 5.935, 4.185], [4.45, 4.237, 4.189], [10.307, 10.444, 9.707], [2.591, 6.265, 1.117], [2.153, 0.834, 5.497], [0.99, 4.138, 6.121], [7.096, 8.594, 3.72], [1.147, 0.139, 3.219], [5.707, 0.455, 1.439], [7.565, 0.994, 3.562], [6.625, 10.038, 5.784], [10.415, 6.967, 5.28], [0.603, 8.473, 0.54], [5.703, 1.638, 7.601], [3.193, 7.976, 8.541], [0.572, 4.636, 8.879], [7.98, 7.246, 5.76], [7.816, 0.935, 8.682], [7.851, 3.405, 6.991], [5.729, 8.15, 7.612], [3.049, 1.834, 2.495], [6.429, 2.675, 10.729], [10.01, 5.904, 2.878], [10.438, 1.935, 3.958], [0.003, 1.782, 8.321], [6.813, 3.543, 4.841], [1.347, 2.901, 0.235], [9.377, 1.272, 6.082], [3.957, 3.876, 0.541], [4.825, 7.415, 4.267], [1.088, 3.905, 2.877], [4.012, 3.509, 6.608], [4.534, 1.411, 4.74], [1.252, 0.41, 0.785], [3.403, 8.863, 0.549], [7.492, 6.152, 3.394], [5.704, 8.26, 1.497], [1.919, 10.207, 8.632], [0.022, 9.727, 6.752], [3.312, 9.68, 3.338], [5.788, 9.795, 9.77], [1.175, 7.993, 2.961], [0.537, 7.485, 8.056], [3.49, 0.857, 10.253], [4.343, 10.399, 7.558], [7.847, 5.333, 0.644], [5.787, 5.875, 6.311], [2.529, 2.278, 8.182], [5.058, 6.626, 10.241], [9.356, 4.358, 5.089]], "Y": [[9.997, 3.538, 7.421], [3.197, 4.58, 2.581]]}}, "run_times": ["melt and quench on the learned potential PET-MAD-S 1.6 (with VASP's single points, to correct its pressure), 6 runs (97 to 102 atoms): 5,401 to 6,497 s each on 4 vCPUs (AMD EPYC).", "r²SCAN+rVV10 relaxation in VASP, 6 runs (97 to 102 atoms): 341 to 660 s each on 16 vCPUs (AMD EPYC, Intel Xeon).", "r²SCAN response to a field in VASP, 4 runs (97 to 102 atoms): 774 to 1,700 s each on 16 vCPUs (AMD EPYC, Intel Xeon).", "r²SCAN+rVV10 force constants in VASP, 4 runs (97 to 102 atoms): 429 to 878 s each on 16 vCPUs (AMD EPYC).", "r²SCAN+rVV10 elastic constants in VASP, 6 runs (97 to 102 atoms): 644 to 1,321 s each on 16 vCPUs (AMD EPYC, Intel Xeon).", "HSE06 levels in VASP, 4 runs (97 to 102 atoms): 141 to 222 s each on 16 vCPUs (AMD EPYC, Intel Xeon).", "r²SCAN optical spectrum in VASP, 4 runs (97 to 102 atoms): 385 to 1,108 s each on 16 vCPUs (AMD EPYC, Intel Xeon)."]}